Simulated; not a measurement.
{"formula": "W2Rh9Cu", "space_group": "P4/mmm", "property": "Bader charges", "method": {"name": "r²SCAN, with Bader's analysis of the density", "program": "our DFT code", "known_error": "In our tests on over 100 crystals, our DFT code's and VASP's mean charges of an element differed by 0.01 e in the median, and by about 0.3 e at most, in perchlorates, where our DFT code's match a calculation with all the electrons."}, "notes": ["Sites are numbered by element in the order of the structure's list, and are given only where an element's atoms differ by 0.05 e or more.", "A Bader charge is not an oxidation state: in a salt it's usually smaller, and in an alloy it also counts how the atoms share the space.", "Our own script averages the atoms' charges, and gives any maximum of the density on a bond between two like atoms of a non-metal or metalloid to those atoms.", "Electrons between the atoms, as in an electride, count as an atom's unless the density has a maximum there.", "The values leave out spin–orbit coupling."], "structure": {"cell": {"a": 3.824, "c": 11.369}, "sites": [["W", "2g", 0, 0, 0.3249], ["Rh", "1c", 0.5, 0.5, 0], ["Rh", "2e", 0, 0.5, 0.5], ["Rh", "2h", 0.5, 0.5, 0.3345], ["Rh", "4i", 0, 0.5, 0.1684], ["Cu", "1a", 0, 0, 0]], "relaxed_in": "r²SCAN", "starting_structure": "a calculated one from the Alexandria database"}, "values": {"mean_charges_e": {"W": 1.16, "Rh": -0.28, "Cu": 0.21}, "charges_of_unlike_sites_e": {"Rh1": -0.16, "Rh2": -0.35, "Rh3": -0.34, "Rh4": -0.25}, "mean_basin_volumes_Å3": {"W": 12.8, "Rh": 14.4, "Cu": 10.9}}, "ground_state": {"method": "r²SCAN", "program": "our DFT code", "energy_above_hull_meV_per_atom": 12, "magnetic_order": "none"}, "run_times": {"this_property": ["Our DFT code, r²SCAN single point with Bader charges (12 atoms, 486 k-points): 61 s on 4 vCPUs (Intel Xeon)."]}}